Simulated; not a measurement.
{"formula": "SrZnPF", "space_group": "P4/nmm", "property": "point defect", "of": {"defect": "Li on Sr's site"}, "method": {"name": "DD-RSH-CAM supercell at one k-point, with the atoms held where r²SCAN left them after a search in PBEsol, and corrected for its size", "program": "VASP 6.6.1, with our DFT code for the band gap and the permittivities, and pydefect 0.10.1 for the correction", "known_error": "Four deep acceptors' levels were 0.4 to 1.2 eV deeper than measured."}, "notes": ["Charges from +1 to −1 were calculated, in a supercell of 64 atoms whose images lie 11.4 Å apart. There, at one mean-value k-point, away from Γ, VASP relaxed seven defect structures with PBEsol, and then, with r²SCAN, the best at each charge that the defect held. A relaxation stops, often at its first step in the second functional, once it is predicted to gain under 4 meV more in the first or 8 meV in the second, and that gain is counted. One that runs out of steps may have up to 50 meV left. The size correction (after Kumagai and Oba) uses a static permittivity of 12.1 to 16.5 by axis.", "Only the nearest neighbours are listed, so longer bonds may be left out.", "A shallow level's depth isn't the hybrid's own, since the model takes its mass and permittivity from the study in r²SCAN. In our tests on seven alkali halides, DD-RSH-CAM's gap was within 0.45 eV of the measured one in five, and 0.8 and 1.3 eV too wide in the two fluorides. So this gap may be too wide, and levels may lie nearer one edge or both than is given.", "The remaining notes are on the crystal's structure and ground state.", "The gap in r²SCAN is typically 20 to 30% too narrow, by our tests."], "caution": "Some of these results are doubtful; see the notes after them.", "values": {"host_band_gap_eV": 2.25, "stable_charges": [0, -1], "transition_levels": [{"charges": "0/-1", "above_valence_band_eV": 0.05, "below_conduction_band_eV": 2.2, "kind": "shallow acceptor"}]}, "structure": {"origin_choice": 2, "cell": {"a": 4.013, "c": 9.014}, "sites": [["Sr", "2c", 0.25, 0.25, 0.3412], ["Zn", "2a", 0.75, 0.25, 0], ["P", "2c", 0.25, 0.25, 0.8392], ["F", "2b", 0.75, 0.25, 0.5]], "relaxed_in": "r²SCAN", "starting_structure": "a measured one from the Crystallography Open Database"}, "ground_state": {"method": "r²SCAN", "program": "our DFT code", "energy_above_hull_meV_per_atom": 0, "magnetic_order": "none"}, "notes_on_the_results": {"notes": ["VASP then ran DD-RSH-CAM on two of the defect's structures and on the perfect cell, with the atoms held. Those are the states that were stable in r²SCAN or might become so, and the hybrid hasn't tested any other charge. The valence-band top is the perfect cell's highest level, moved by r²SCAN's step from its k-point to the true top, and the gap of 2.2 eV is DD-RSH-CAM's by our DFT code. DD-RSH-CAM's share of exact exchange falls from 100% at short range to 16% at long range, which is the inverse of the crystal's electronic permittivity, and is half way between at 0.4 Å.", "As the Fermi level rises through the gap, the defect's charge goes from 0 to −1. (0/−1) is shallow: no deeper state of its hole was found, and a hydrogen-like model with a calculated band mass of 0.83 free-electron masses binds it by roughly 0.051 eV. No positive state was found to be stable in the gap.", "Counting from the valence-band top, the study from r²SCAN's energies, in HSE06's gap of 1.7 eV, has (0/−1) shallow, about 0.051 eV from the valence-band top by a hydrogen-like model.", "At a charge of −1, it has 4 F at 1.98 Å, where Sr had 4 F at 2.46 Å and 4 P at 3.27 Å (of which 4 P are now 3.97 Å away), and lies 1.1 Å off the site.", "In DD-RSH-CAM some of the charge is in a band at a charge of 0, so that state is left out.", "These further numbers aren't settled. A state at a charge of 0 isn't counted, since some of the charge is in a band. If it is counted, then by DD-RSH-CAM's own states, at 0 and −1, (0/−1) lies 0.44 eV above the valence-band top. The energy of so spread a hole depends on the cell. At its one k-point, the perfect crystal's highest filled level lies 0.04 eV below the valence-band top, and the hole gains up to 0.27 eV by exchange with itself."]}, "run_times": {"this_property": ["Our DFT code, r²SCAN DFPT permittivity and Born charges with their ground state (8 atoms, 144 k-points, 1,152-point k-mesh for the density and further k-points of its own for the field's response): 35 s on 16 vCPUs (AMD EPYC).", "Our DFT code, RPA@r²SCAN dielectric matrix at one q-point with its ground state (8 atoms, 4 k-points, 1,303 empty bands, 150 eV screening cutoff): 14 s on 16 vCPUs (AMD EPYC).", "Our DFT code, DD-RSH-CAM single point (8 atoms, 147 k-points): 23 s on 16 vCPUs (AMD EPYC).", "Our DFT code, r²SCAN single point (8 atoms, 64 k-points): 5 s on 4 vCPUs (AMD EPYC).", "Our DFT code, HSE06 single point (8 atoms, 147 k-points): 21 s on 16 vCPUs (AMD EPYC).", "Our DFT code, r²SCAN single point with band energies (8 atoms, 128 k-points, bands at 4 k-points): 7 s on 4 vCPUs (AMD EPYC).", "Our DFT code, r²SCAN DFPT Γ-point phonons, permittivity and Born charges with their ground state (8 atoms, 144 k-points, 1,152-point k-mesh for the density and further k-points of its own for the field's response): 47 s on 16 vCPUs (AMD EPYC).", "pydefect, finite-size charge corrections, 7 runs: 2 to 3 s each on 4 vCPUs, summing to 15 s.", "Its runs, timed or not, include those on the perfect crystal, and the semilocal search for the defect's structures."]}}